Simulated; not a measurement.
{"formula": "CuMgPtO4", "space_group": "Imma", "property": "relaxed structure and formation energy", "method": {"name": "r²SCAN+U (U = 3 eV on Cu)", "program": "our DFT code", "known_error": "On oxides, oxysalts and halides of mono- and divalent Cu in our tests, each left out of the fit of its elements' energies, it missed measured formation enthalpies by 0.02 eV per atom on average. Its competing phases and elements may have used one too. Put on one zero, their energies agreed within 0.13 meV per atom in nine of ten, but about one magnetic run in fifty ended in another state."}, "notes": ["DFT took every step of the relaxation. No distortion of lower symmetry was looked for, except any that an order of spins or orbitals brings, so the crystal may be unstable against one.", "The values with spin–orbit coupling rest on a further run, with no atom moved and the spins started along c. All the others leave it out. In our tests on six compounds, our DFT code and VASP differed by 0.01 eV per atom on average in the coupling's effect on the formation energy.", "The hull is built from a list of measured and predicted phases of these elements, in the same method. Most of those were relaxed by a learned potential and then loosely by DFT, which in a few left the potential's cell as it was.", "The energies of the metals with a U, and of O₂, F₂ and Cl₂, each have a shift that is fitted to measured formation enthalpies.", "A label such as O1 counts that element's sites, in the structure's order.", "Our list of phases has no other structure of this formula, so none was compared.", "Its gap is called direct or indirect in the zone of the magnetic cell, which is twice as large as the crystal's primitive cell and folds its bands.", "In our tests on ten oxides and oxychlorides of divalent Cu, the gap in r²SCAN with a U missed measured ones by 0.4 eV on average, and was from 1.0 too narrow to 0.4 too wide.", "r²SCAN+U can choose the wrong magnetic order, or give one to a crystal that really has none.", "Where Cu is beyond divalent, the gap and the moments can be false: r²SCAN with a U gave both to LaCuO₃, whose films are paramagnetic metals (Wang et al., arXiv:2504.07369, 2025)."], "caution": "Some of these results are doubtful; see the notes after them.", "structure": {"cell": {"a": 5.953, "b": 5.971, "c": 8.725}, "sites": [["Cu", "4e", 0, 0.25, 0.6483], ["Mg", "4c", 0.25, 0.25, 0.25], ["Pt", "4a", 0, 0, 0], ["O", "8h", 0, 0.0129, 0.2308], ["O", "8i", 0.2302, 0.25, 0.0111]], "relaxed_in": "r²SCAN+U (U = 3 eV on Cu)", "before_relaxation": {"source": "a calculated one, made by putting other elements into a structure from the Materials Project or the Crystallography Open Database and relaxing it with the learned potential PET-OMat", "space_group": "Imma", "cell": {"a": 6.056, "b": 6.113, "c": 8.621}, "sites": [["Cu", "4e", 0, 0.25, 0.6449], ["Mg", "4c", 0.25, 0.25, 0.25], ["Pt", "4a", 0, 0, 0], ["O", "8h", 0, 0.02, 0.2347], ["O", "8i", 0.2252, 0.25, 0.0037]]}}, "values": {"formation_energy_eV_per_atom": -1.387, "energy_above_hull_meV_per_atom": 58, "band_gap_eV": 0.41, "gap_is_direct": false, "least_direct_gap_eV": 0.5, "density_g_per_cm3": 7.43, "volume_Å3_per_atom": 11.08, "magnetic_order": "antiferromagnetic", "kind_of_order_is_decided_in_this_method": true, "net_moment_μB_per_formula_unit": 0.0, "formation_energy_with_spin_orbit_eV_per_atom": -1.4, "band_gap_with_spin_orbit_eV": 0.42, "dimensions_of_bonding": 3, "is_polar": false, "nearest_neighbours_Å": {"Cu–O": 1.89, "Pt–O": 2.01, "Mg–O": 2.06}, "neighbours": {"Cu": "4 O (2 at 1.89 and 2 at 2.12 Å, the nearest two 112° apart) [CuO₄ tetrahedron, uneven bonds, angles 98 to 112°]", "Mg": "6 O (4 at 2.06 and 2 at 2.09 Å) [MgO₆ octahedron, angles 83 to 97°]", "Pt": "6 O (2 at 2.01 and 4 at 2.03 Å) [PtO₆ octahedron, angles 85 to 95°]", "O1": "1 Cu at 1.89 Å, 1 Pt at 2.01 Å and 2 Mg at 2.06 Å", "O2": "2 Pt at 2.03 Å, 1 Mg at 2.09 Å and 1 Cu at 2.12 Å"}, "shortest_distances_of_other_pairs_Å": {"Mg–Mg": 2.98, "Pt–Pt": 2.99, "Mg–Pt": 3.03, "Cu–Pt": 3.41, "Cu–Mg": 3.45, "Cu–Cu": 3.47}, "lowest_mixture_of_other_formulas": [{"formula": "CuMgPt2O6", "space_group": "Cmmm", "share_of_atoms": 0.476, "formation_energy_eV_per_atom": -1.243, "structure_is_by_analogy": true}, {"formula": "Mg2PtO4", "space_group": "C2", "share_of_atoms": 0.333, "formation_energy_eV_per_atom": -2.094, "structure_is_by_analogy": true}, {"formula": "CuO", "space_group": "C2/c", "share_of_atoms": 0.191, "formation_energy_eV_per_atom": -0.813, "structure_is_from": "the Materials Project"}], "energy_above_that_mixture_meV_per_atom": 58, "lower_form_from_a_second_start": {"space_group": "Imma", "cell": {"a": 6.055, "b": 6.283, "c": 7.933}, "sites": [["Cu", "4e", 0, 0.25, 0.6638], ["Mg", "4c", 0.25, 0.25, 0.25], ["Pt", "4a", 0, 0, 0], ["O", "8h", 0, 0.0333, 0.2546], ["O", "8i", 0.2141, 0.25, -0.0124]]}}, "notes_on_the_results": {"notes": ["Started from a learned potential's guess instead, DFT relaxes the crystal into another form, with space group Imma and 10.78 Å³ per atom, which is 13 meV per atom lower, and which the energy above the hull doesn't count. That form is antiferromagnetic, with moments of up to 0.68 μB within atomic spheres.", "Neighbours in that form: Cu has 4 O (2 at 1.89 and 2 at 2.11 Å) [CuO₄, with angles of 101, 111 and 140°]. Mg has 6 O (4 at 2.04 and 2 at 2.09 Å) [MgO₆ octahedron, angles 84 to 96°]. Pt has 6 O (2 at 2.03 and 4 at 2.04 Å) [PtO₆ octahedron, angles 79 to 101°]. O1 has 1 Cu at 1.89 Å, 1 Pt at 2.03 Å and 2 Mg at 2.04 Å. O2 has 2 Pt at 2.04 Å, 1 Mg at 2.09 Å and 1 Cu at 2.11 Å. The shortest Mg–Pt distance is 2.95 Å, Mg–Mg 3.03 Å, Cu–Pt 3.10 Å, Pt–Pt 3.14 Å, Cu–Cu 3.32 Å and Cu–Mg 3.55 Å.", "The other values and the later notes are of the crystal, and not of that form.", "The formation energy is relative to Cu's fitted energy, hcp Mg, fcc Pt and O₂'s fitted energy.", "Occupations of the d shells' natural orbitals, out of 1 for each spin, with U = 3 eV on Cu: Cu, majority 1.00 × 2, 0.99 × 3 and minority 1.00 × 2, 0.99 × 2, 0.33.", "The electrons with a U may settle in several states, and this is the lowest that a search found in this cell."]}, "run_times": {"relaxation_and_ground_state": ["The learned potential PET-MAD, first guess at the structure, which DFT may not use (14 atoms): 18 s on 4 vCPUs (AMD EPYC).", "Our DFT code, r²SCAN+U single point, 16 runs: from 11 s (14 atoms, 5×5×5 k-mesh, light settings) to 60 s (28 atoms, 24 k-points, spin-polarised, light settings) on 4 vCPUs (AMD EPYC), summing to 6.6 min.", "Our DFT code, r²SCAN+U single point, 20 runs (spin-polarised): from 11 s (14 atoms, 288 k-points) to 45 s (28 atoms, 64 k-points, light settings) on 16 vCPUs, summing to 7.9 min.", "Our DFT code, r²SCAN+U search for the lowest filling of the orbitals, 4 runs (spin-polarised, light settings): from 21 s (28 atoms, 15 k-points) to 4.2 min (14 atoms, 16 k-points) on 4 vCPUs (AMD EPYC), summing to 6.2 min.", "Our DFT code, r²SCAN+U relaxation, 6 runs (spin-polarised): from 13 s (14 atoms, 5×5×5 k-mesh, 6 steps) to 2.5 min (28 atoms, 160 k-points, 5 steps) on 16 vCPUs (AMD EPYC), summing to 4.1 min.", "Our DFT code, r²SCAN+U single point with band energies, 4 runs (28 atoms, spin-polarised): from 30 s (50 k-points, bands at 12 k-points) to 2.0 min (160 k-points, bands at 149 k-points) on 16 vCPUs (AMD EPYC), summing to 5.1 min.", "Our DFT code, r²SCAN+U+SOC single point with band energies (28 atoms, 50 k-points, bands at 12 k-points): 5.6 min on 16 vCPUs (AMD EPYC).", "Together these used 6.9 vCPU-hours."]}}